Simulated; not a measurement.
{"formula": "HfZrO4", "space_group": "Cmmm", "property": "a dopant's or impurity's charge states, levels and formation energy", "of": {"defect": "S on O's site", "site": ["O", "4j", 0, 0.1935, 0.5]}, "series": ["Guests on O's site in HfZrO4 (Cmmm)", "S on O's site in different crystals"], "results": {"r²SCAN": {"method": {"name": "r²SCAN supercell at one k-point, searched from several starting structures in PBEsol, corrected for its size, and set against HSE06's band edges, with the energies of the states that are stable or nearly so from a larger supercell of 144 atoms", "program": "VASP 6.6.1 for the supercells and the alignment of the band edges, and our DFT code for the host's permittivities, gap in HSE06 and competing phases, with our own scripts for the search, the relaxations and the size correction", "known_error": "As it's run here, against 16 measured levels of s and p elements on a site (12 in Si or Ge), this method was 0.09 eV off on average, or 7% of the gap (34% at worst), where guessing mid-gap is 31% off. That passed our mark. It gave no value for 2 more. The tests of the method as it's run here weren't blind: the calculation, and our rules for which values count, were refined after results on those cases had been seen, though nothing was fitted to them. Formation energies were checked only for 8 interstitial 3d metals in Si, and were 0.43 eV (16%) from measured ones on average, and mostly too low.", "formation_energies": "They are VASP's, all lowered by 0.13 eV, which is our DFT code's difference from it on single points at a charge of 0, each with its own elements. That is because VASP's PAW files here are lighter. At a charge of +6 the shifted energy still lies about 0.28 eV above our DFT code's."}, "values": {"host_band_gap_in_HSE06_eV": 5.3, "stable_charges": [6, 4, 0], "further_charges_may_be_stable": true, "transition_levels": [{"charges": "+6/+4", "above_valence_band_eV": 1.73, "below_conduction_band_eV": 3.57}, {"charges": "+4/0", "above_valence_band_eV": 1.87, "below_conduction_band_eV": 3.43}], "formation_energy_with_fermi_level_at_valence_band_top_eV": {"+6": -9.07, "+5": -7.01, "+4": -5.61, "0": 1.87}, "formation_energy_with_fermi_level_in_mid_gap_eV": 1.87, "growth_for_these_energies": {"favours_the_defect": "most", "chemical_potentials_from_elements_at_0_K_eV": {"S": -0.11, "O": -2.95}, "in_equilibrium_with": ["the phases into which the crystal would decompose, in its place", "solid ZrOS from the Materials Project", "solid ZrO₂ from the Materials Project"]}, "capture_of_a_carrier": {"charge_before": 6, "captures": "electron", "zero_phonon_line_eV": 3.24, "relaxation_energy_eV": null, "mean_phonon_energy_meV": null, "huang_rhys_factor": null, "classical_barrier_to_nonradiative_capture_eV": null, "emission_peak_if_radiative_eV": null, "emission_width_at_300_K_eV": null}}, "bader_charges": {"method": "Bader's partition of r²SCAN's density in our DFT code, on VASP's structures and spins, in units of e. They are usually much smaller than formal charges.", "by_the_cell's_charge": {"+6": {"guest": 2.56, "atom_that_it_replaces": -1.37, "nearest_neighbours": [{"element": "O", "count": 3, "mean_charge": -1.36, "in_the_perfect_crystal": -1.36}]}, "+4": {"guest": 1.25, "atom_that_it_replaces": -1.37, "nearest_neighbours": [{"element": "O", "count": 2, "mean_charge": -1.33, "in_the_perfect_crystal": -1.37}]}, "0": {"guest": -1.19, "atom_that_it_replaces": -1.37, "nearest_neighbours": [{"element": "Hf", "count": 2, "mean_charge": 2.66}, {"element": "Zr", "count": 2, "mean_charge": 2.65, "in_the_perfect_crystal": 2.72}, {"element": "O", "count": 6, "mean_charge": -1.35, "in_the_perfect_crystal": -1.36}]}}}, "second_code": {"method": "Our DFT code repeated the stable states in r²SCAN as single points on VASP's structures and spins, with its own PAW files and its own energies of the elements. It then searched each for a lower electronic state, with the spin free and the atoms held. The structures, the band edges, any change in a larger supercell and any hydrogen-like estimate are taken from the first calculation, so those aren't checked.", "levels_above_valence_band": {"(+6/+4)": {"VASP_eV": 1.73, "dft_eV": 1.79, "difference_as_percent_of_the_gap": 1.1}, "(+4/0)": {"VASP_eV": 1.87, "dft_eV": 1.91, "difference_as_percent_of_the_gap": 0.8}}, "formation_energy_from_the_elements_in_mid_gap": {"VASP_eV": 4.83, "dft_eV": 4.71, "difference_as_percent": -2.7}, "search_by_charge": {"+6": "It found no state more than 0.05 eV lower.", "+4": "It found no state more than 0.05 eV lower.", "0": "It found no state more than 0.05 eV lower."}}, "g0w0": {"method": "Our DFT code ran G₀W₀ from r²SCAN, without spin–orbit coupling, on the host's own cell, with a k-mesh of 5×3×3, and on the defect's closed shells, with the supercell's 72 sites and one k-point. A closed shell's quasiparticle gives the level with the atoms held, and our own code corrects that for the cell's size, taking its charge as a point. VASP's energy of the relaxation that follows is added where an electron leaves, and subtracted where one arrives. A level that takes several electrons at once is the mean of its steps. These levels weren't converged in the cell's size or checked against measurements, and a d or f level can depend strongly on the functional from which G₀W₀ starts.", "host's_gap_eV": 5.73, "levels": {"(+6/+4)": {"r²SCAN's_level_as_percent_of_HSE06's_gap": 33, "G₀W₀'s_level_above_its_valence_band_eV": 1.88, "as_percent_of_its_gap": 33, "steps": [{"from_charge": 6, "to_charge": 5, "G₀W₀'s_level_with_the_atoms_held_eV": 4.84, "change_in_a_larger_supercell_eV": 0.33, "doubt": "With the atoms held in the first supercell, the carrier may be mixed with its band, so this relaxation energy isn't settled, and the level is less sure."}, {"from_charge": 4, "to_charge": 5, "G₀W₀'s_level_with_the_atoms_held_eV": 0.24, "change_in_a_larger_supercell_eV": 0.03}]}, "(+4/0)": {"r²SCAN's_level_as_percent_of_HSE06's_gap": 35, "G₀W₀'s_level_above_its_valence_band_eV": 1.96, "as_percent_of_its_gap": 34, "steps": [{"from_charge": 4, "to_charge": 3, "G₀W₀'s_level_with_the_atoms_held_eV": 5.23, "change_in_a_larger_supercell_eV": 0.09}, {"from_charge": 2, "to_charge": 3, "G₀W₀'s_level_with_the_atoms_held_eV": -0.03, "r²SCAN's_relaxation_energy_eV": 1.08, "change_in_a_larger_supercell_eV": -0.26}, {"from_charge": 2, "to_charge": 1, "G₀W₀'s_level_with_the_atoms_held_eV": 4.47, "r²SCAN's_relaxation_energy_eV": 2.45, "change_in_a_larger_supercell_eV": -0.04}, {"from_charge": 0, "to_charge": 1, "G₀W₀'s_level_with_the_atoms_held_eV": 0.36, "r²SCAN's_relaxation_energy_eV": 0.94, "change_in_a_larger_supercell_eV": 0.05}]}}}}, "HSE06": {"method": {"name": "HSE06 supercell at one k-point, with the atoms relaxed from where r²SCAN left them after a search in PBEsol, and corrected for its size, with r²SCAN's changes of energy in a larger supercell of 144 atoms", "program": "Our DFT code, after the semilocal runs in VASP 6.6.1, with our own scripts for the search, the relaxations and the size correction", "known_error": "As it's run here, against 18 measured levels of s and p elements on a site (13 in Si or Ge), this method was 0.08 eV off on average, or 9% of the gap (36% at worst), and mostly too high, where guessing mid-gap is 32% off. That passed our mark. The tests of the method as it's run here weren't blind: the calculation, and our rules for which values count, were refined after results on those cases had been seen, though nothing was fitted to them."}, "values": {"host_band_gap_eV": 5.36, "stable_charges": [6, 4, 0], "further_charges_may_be_stable": true, "transition_levels": [{"charges": "+6/+4", "above_valence_band_eV": 1.87, "below_conduction_band_eV": 3.49}, {"charges": "+4/0", "above_valence_band_eV": 2.01, "below_conduction_band_eV": 3.35}]}}, "DD-RSH-CAM": {"method": {"name": "DD-RSH-CAM supercell at one k-point, with the atoms relaxed from where r²SCAN left them after a search in PBEsol, and corrected for its size, with r²SCAN's changes of energy in a larger supercell of 144 atoms", "program": "Our DFT code, after the semilocal runs in VASP 6.6.1, with our own scripts for the search, the relaxations and the size correction", "known_error": "As it's run here, against 16 measured levels of s and p elements on a site (13 in Si or Ge), this method was 0.10 eV off on average, or 10% of the gap (42% at worst), and mostly too high, where guessing mid-gap is 31% off. That passed our mark. It gave no value for 2 more. The tests of the method as it's run here weren't blind: the calculation, and our rules for which values count, were refined after results on those cases had been seen, though nothing was fitted to them."}, "values": {"host_band_gap_eV": 6.52, "stable_charges": [6, 4, 0], "further_charges_may_be_stable": true, "transition_levels": [{"charges": "+6/+4", "above_valence_band_eV": 2.69, "below_conduction_band_eV": 3.83}, {"charges": "+4/0", "above_valence_band_eV": 2.78, "below_conduction_band_eV": 3.74}]}}}, "formation_energy_from_the_elements_in_mid_gap": {"about": "The guest comes from its element at 0 K, and any atom that it replaces returns to its own, so no compound limits their chemical potentials. The Fermi level is in the middle of HSE06's gap, and each method has its own lowest charge there. The elements have r²SCAN's structures and magnetic orders in each method, but for weak moments and moves worth under 0.05 eV, and any change that r²SCAN found in a larger supercell is added in each. Unless it's noted otherwise, the r²SCAN and rev-vdW-DF2 values are VASP's, shifted by our DFT code's difference from it on single points in r²SCAN. The HSE06 value comes from the same code and supercells as its levels, with no dispersion forces. The rev-vdW-DF2 value comes from single points in VASP on r²SCAN's structures and spins, at each charge within 0.5 eV of the lowest in r²SCAN. HSE06's and rev-vdW-DF2's formation energies haven't been checked against measurements.", "r²SCAN": {"program": "VASP, shifted towards our DFT code", "charge": 0, "energy_eV": 4.71}, "HSE06": {"program": "our DFT code", "charge": 0, "energy_eV": 4.61, "by_charge_with_fermi_level_at_valence_band_top_eV": {"+6": -7.16, "+4": -3.42, "0": 4.61}}, "rev-vdW-DF2": {"program": "VASP, shifted towards our DFT code", "charge": 0, "energy_eV": 4.62}, "agreement": {"on_the_sign": "they agree", "spread_eV": 0.1, "spread_as_percent_of_the_mean_size": 2}}, "explaining_quantities": {"about": "These are for the first supercell, and the charges that came out stable, except those whose energy is only an estimate. Each functional relaxes from the last one's structure, and stops once it's predicted to gain under 8 meV more (16 in r²SCAN, after its first step), so distances may be a few hundredths of an Å off its own minimum, or still the last one's. One k-point can split bonds that should be equal, by as much as 6% for a soft centre in a narrow gap, and so a splitting of that size doesn't show a real distortion. A guest's move off its site may be false too. Orbitals are Kohn–Sham ones at the supercell's one k-point, which misses the band edges, and count from that functional's own valence-band top with no correction for the cell's charge, so they aren't transition levels. The nearest atoms needn't all be bonded.", "host_band_edges_on_r²SCAN's_structure_with_the_mean_potentials_aligned": {"r²SCAN": {"valence_band_top_eV": 0.0, "conduction_band_bottom_eV": 4.17}, "HSE06": {"valence_band_top_eV": -0.7, "conduction_band_bottom_eV": 4.59}}, "host_static_permittivity_in_r²SCAN_principal_values": [27.3, 30.3, 32.2], "r²SCAN": {"moments_and_shares": "within VASP's atomic spheres", "nearest_atoms_of_the_replaced_atom_Å": {"Hf": [2.09, 2.09], "Zr": [2.11]}, "by_charge": {"+6": {"nearest_atoms_Å": {"O": [1.54, 1.64]}, "guest_off_its_site_Å": 1.84, "largest_move_of_a_host_atom_Å": 1.95, "the_cell's_moment_μB": 0, "highest_filled_orbital": {"eV": -0.26, "percent_on_the_guest": 0}, "lowest_empty_orbital": {"eV": 3.95, "percent_on_the_guest": 19}}, "+4": {"nearest_atoms_Å": {"O": [1.61], "Hf": [2.64]}, "guest_off_its_site_Å": 1.76, "largest_move_of_a_host_atom_Å": 1.82, "the_cell's_moment_μB": 0, "highest_filled_orbital": {"eV": 0.78, "percent_on_the_guest": 39}, "lowest_empty_orbital": {"eV": 4.19, "percent_on_the_guest": 8}}, "0": {"no_atom_moved_in_this_functional": true, "nearest_atoms_Å": {"Zr": [2.44, 2.86], "Hf": [2.46, 2.46], "O": [2.8, 2.81, 2.85, 2.87, 2.87, 2.93]}, "guest_off_its_site_Å": 0.65, "largest_move_of_a_host_atom_Å": 0.32, "the_cell's_moment_μB": 0, "highest_filled_orbital": {"eV": 0.3, "percent_on_the_guest": 42}, "lowest_empty_orbital": {"eV": 4.37, "percent_on_the_guest": 0}}}}, "HSE06": {"moments_and_shares": "Hirshfeld's and Voronoi's, in our DFT code", "nearest_atoms_of_the_replaced_atom_Å": {"Hf": [2.1, 2.1], "Zr": [2.11]}, "by_charge": {"+6": {"nearest_atoms_Å": {"O": [1.52, 1.61]}, "guest_off_its_site_Å": 1.83, "largest_move_of_a_host_atom_Å": 1.93, "the_cell's_moment_μB": 0, "highest_filled_orbital": {"percent_on_the_guest": 0}, "lowest_empty_orbital": {"eV": 5.17, "percent_on_the_guest": 22}}, "+4": {"nearest_atoms_Å": {"O": [1.59], "Hf": [2.65]}, "guest_off_its_site_Å": 1.76, "largest_move_of_a_host_atom_Å": 1.81, "the_cell's_moment_μB": 0, "highest_filled_orbital": {"eV": 1.02, "percent_on_the_guest": 45}, "lowest_empty_orbital": {"eV": 5.37, "percent_on_the_guest": 12}}, "0": {"nearest_atoms_Å": {"Hf": [2.44, 2.44], "Zr": [2.45, 2.89], "O": [2.81, 2.81, 2.84, 2.88, 2.88, 2.94]}, "guest_off_its_site_Å": 0.64, "largest_move_of_a_host_atom_Å": 0.31, "the_cell's_moment_μB": 0, "highest_filled_orbital": {"eV": 0.53, "percent_on_the_guest": 52}, "lowest_empty_orbital": {"eV": 5.51, "percent_on_the_guest": 2}}}}, "DD-RSH-CAM": {"moments_and_shares": "Hirshfeld's and Voronoi's, in our DFT code", "nearest_atoms_of_the_replaced_atom_Å": {"Hf": [2.09, 2.09], "Zr": [2.11]}, "by_charge": {"+6": {"guest_off_its_site_Å": 1.85, "largest_move_of_a_host_atom_Å": 1.94, "the_cell's_moment_μB": 0, "highest_filled_orbital": {"eV": -0.24, "percent_on_the_guest": 0}, "lowest_empty_orbital": {"eV": 6.36, "percent_on_the_guest": 18}}, "+4": {"nearest_atoms_Å": {"Hf": [2.65]}, "guest_off_its_site_Å": 1.78, "largest_move_of_a_host_atom_Å": 1.79, "the_cell's_moment_μB": 0, "highest_filled_orbital": {"eV": 1.3, "percent_on_the_guest": 48}, "lowest_empty_orbital": {"eV": 6.5, "percent_on_the_guest": 12}}, "0": {"nearest_atoms_Å": {"Zr": [2.43, 2.95], "Hf": [2.45, 2.45], "O": [2.82, 2.82, 2.86, 2.88, 2.88, 2.95]}, "guest_off_its_site_Å": 0.61, "largest_move_of_a_host_atom_Å": 0.29, "the_cell's_moment_μB": 0, "highest_filled_orbital": {"eV": 0.79, "percent_on_the_guest": 57}, "lowest_empty_orbital": {"eV": 6.67, "percent_on_the_guest": 2}}}}}, "structure": {"host": {"relaxed_in": "r²SCAN", "relaxed_by": "our DFT code", "cell": {"a": 6.855, "b": 6.871, "c": 3.238}, "sites": [["Hf", "2a", 0, 0, 0], ["Zr", "2c", 0.5, 0, 0.5], ["O", "4g", 0.3043, 0, 0], ["O", "4j", 0, 0.1935, 0.5]], "starting_structure": "a calculated one from the Materials Project"}, "defect_in_r²SCAN": {"supercell_vectors_Å": [[6.855, -6.871, 0.0], [-6.855, -6.871, 0.0], [0.0, 0.0, -9.715]], "the_16_nearest_atoms_from_the_guest_by_charge_Å": {"+6": [["O", -1.22, -0.89, 0.02], ["O", 0.53, 0.08, 1.44], ["O", -0.54, 1.54, -0.11], ["O", 2.06, 2.04, -0.06], ["Zr", 0.95, 2.33, 1.7], ["Zr", 0.91, 2.41, -1.74], ["O", 3.03, -0.97, -0.07], ["O", 0.95, -2.69, 1.51], ["O", 0.89, -2.65, -1.67], ["O", -2.68, 0.86, 1.65], ["O", -2.7, 0.85, -1.73], ["Hf", -2.78, 1.92, -0.04], ["Hf", 2.11, -2.66, -0.11], ["Hf", 0.81, -1.39, 3.12], ["Zr", -2.79, -1.28, 1.69], ["Zr", -2.75, -1.28, -1.77]], "+4": [["O", -1.52, -0.5, 0.03], ["O", 0.23, 0.58, 1.48], ["Hf", 1.65, -2.06, 0.0], ["O", 2.75, -0.45, 0.02], ["O", 0.58, -2.18, -1.68], ["O", 0.61, -2.21, 1.72], ["O", -0.95, 2.81, 0.05], ["O", 1.74, 2.63, 0.03], ["Zr", 0.4, 2.85, -1.55], ["Zr", 0.42, 2.81, 1.69], ["Hf", 0.52, -0.79, 3.2], ["Zr", -2.99, -0.71, -1.65], ["Hf", 0.53, -0.97, -3.37], ["Zr", -3.01, -0.71, 1.73], ["O", -1.52, -0.7, -3.15], ["O", -1.57, -0.74, 3.24]], "0": [["Zr", -0.73, 2.33, -0.01], ["Hf", -0.7, -1.61, 1.72], ["Hf", -0.7, -1.61, -1.72], ["O", 1.43, -1.67, 1.75], ["O", 1.43, -1.66, -1.75], ["O", -0.73, -2.75, 0.0], ["Zr", 2.54, -1.32, 0.0], ["O", 0.7, 2.24, -1.65], ["O", 0.7, 2.24, 1.64], ["O", 2.82, 0.77, 0.0], ["O", -0.64, -0.09, 3.18], ["O", -0.64, -0.09, -3.18], ["O", -2.0, 2.09, 1.6], ["O", -2.0, 2.09, -1.61], ["O", -2.73, -1.4, 1.61], ["O", -2.73, -1.4, -1.61]]}}}, "notes": {"on all the methods": ["Charges from +6 to −2 were calculated, in a supercell of 72 atoms whose images lie 9.7 Å apart. There, at one mean-value k-point, away from Γ, VASP relaxed 170 defect structures with PBEsol, and then, with r²SCAN, the best at each charge that the defect held. A relaxation stops, often at its first step in the second functional, once it is predicted to gain under 4 meV more in the first or 8 meV in the second (16 after its first step), and that gain is counted. One that runs out of steps may have up to 50 meV left. The size correction (after Kumagai and Oba) uses a static permittivity of 27 to 32 by axis. Of the structures in PBEsol, 52 began from random distortions on the reported site, at charges of +6, +4, +2, +1 and 0. Where PBEsol left other forms near the best there, the lowest few were relaxed in r²SCAN too. Last, 17 in PBEsol began from the best structure of a nearby charge, which led to a lower state at a charge of +3 and +2. That stage, with its finds carried to nearby charges, lowered the first supercell's own state by 0.50 eV at +6, 1.29 eV at +5, 1.16 eV at +4, 0.18 eV at +3 and 0.10 eV at +2. Each of two sites of O had its own search through the charges. The numbers here are for the site O2, on which the defect costs least in r²SCAN, to within 0.1 eV, in mid-gap.", "The levels on the other site are only for information, and are from r²SCAN's energies in the first supercell, counted from HSE06's valence-band top. On O1 it costs 0.13 eV more in mid-gap, and has (+6/+4) at 1.50 eV; (+4/0) at 1.95 eV.", "No charge more positive than +6 was calculated, though it may reach one, so a level may be missing, and the formation energy too high.", "An electron that might trap itself beside it wasn't sought.", "Only the nearest neighbours are listed, so longer bonds may be left out.", "An element's sites are numbered in the order in which the structure lists them.", "Every value leaves out spin–orbit coupling, which in r²SCAN hardly changes the host's gap.", "The host was relaxed with its symmetry kept. On a coarser k-mesh that both codes took, VASP's gap with the supercell's PAW files differs from our DFT code's in HSE06 by −0.014 eV (−0.3%), and in DD-RSH-CAM by −0.007 eV (−0.1%).", "DD-RSH-CAM's share of exact exchange comes from the electronic permittivity in r²SCAN, and wasn't made self-consistent. Fitted to the screening in the random-phase approximation on r²SCAN's bands, its inverse range is 1.44 Å⁻¹.", "The search can still miss a lower structure. In 91 settled defects of a random sample, twelve further random starting structures at each charge that they held lowered the least energy at some Fermi level by over 0.1 eV in 11, in r²SCAN's first supercell. The median of those falls was 0.4 eV (17% of the gap), and the largest 1.9 eV. Counting unstable charges too, 27 of 424 states fell by over 0.1 eV. This record's values include no such further random structures.", "At a charge of +3 and +2, the search's last stage replaced its earlier state, for a gain of under 0.5 eV. That earlier state could still be the lower in a larger supercell or a hybrid.", "To scale any error here, 0.1 eV is 1.9% of this crystal's gap in HSE06. The tests and other runs of ours that the methods' notes cite mostly used earlier builds of the programs."], "on r²SCAN": ["Aligned by the mean electrostatic potential, HSE06's valence-band top lies 0.70 eV below r²SCAN's, and its conduction-band bottom 0.42 eV above r²SCAN's, whose gap is 4.17 eV with the supercell's settings. Unless it is said below, a deep level stays put while those edges move, so its depth changes by that edge's shift.", "With r²SCAN, VASP also relaxed the states that are stable or nearly so in a larger supercell, of 144 atoms whose images lie 13.7 Å apart, and corrected them likewise. That changed their energies by −0.22 eV at +6, +0.11 eV at +5, +0.14 eV at +4, +0.23 eV at +3, −0.03 eV at +2, −0.07 eV at +1 and −0.01 eV at 0. The results include those changes, while the structures and the relaxation that follows a capture are the first cell's. Any other charge takes the change of the nearest one that was repeated. Counting from the valence-band top, the first cell alone gave (+6/+4) at 1.55 eV; (+4/0) at 1.91 eV. A still larger cell might move (+6/+4) by up to as much again, either way.", "The level (+6/+4) takes more than one electron at once (negative U), and there the charge +5 lies 0.33 eV higher. The level (+4/0) takes more than one electron at once (negative U), and there the charge +3 lies 1.49 eV higher, +2 lies 0.61 eV higher and +1 lies 0.43 eV higher.", "At a charge of 0, it has 2 Zr at 2.44 to 2.86 Å, 2 Hf at 2.46 Å and 6 O at 2.80 to 2.93 Å, where O had 2 Hf at 2.10 Å, 1 Zr at 2.11 Å and 5 O at 2.66 to 2.98 Å, and lies 0.7 Å off the site. At a charge of +4, it has 2 O at 1.60 Å, where O had 2 Hf at 2.10 Å and 1 Zr at 2.11 Å (of which 2 Hf are now 2.64 to 3.54 Å away and 1 Zr is now 3.27 Å away), and lies 1.8 Å off the site, and one Hf atom has moved 1.8 Å away from the defect's site.", "At a charge of +2 it or the atoms near it can rearrange, but the best such structure that was found misses being stable by 0.61 eV where it comes nearest: it has 1 O at 1.70 Å, where O had 2 Hf at 2.10 Å and 1 Zr at 2.11 Å (of which 2 Hf are now 2.63 Å away and 1 Zr is now 2.50 Å away), and lies 1.0 Å off the site, and one O atom has moved 0.8 Å towards the defect's site.", "These energies put the crystal 53 meV per atom above its competing phases of other formulas, so it is taken as level with them, which narrows the chemical potentials' range or fixes them.", "At a charge of +6 the defect can capture an electron from the conduction-band bottom, which frees 3.24 eV. The atoms then move, by 5.8 amu^½ Å in mass-weighted distance. Any error in HSE06's gap passes into these energies. This capture is at the level (+6/+5), 2.06 eV above the valence-band top and 3.24 eV below the conduction-band bottom. That isn't among the levels above, since the state at a charge of +5 misses being stable by 0.33 eV where it comes nearest. In that state, with one unpaired electron and 48% of the atoms' spin on one S, it has 2 O at 1.53 Å, where O had 2 Hf at 2.10 Å and 1 Zr at 2.11 Å (of which 2 Hf are now 2.90 to 3.63 Å away and 1 Zr is now 3.37 Å away), and lies 1.8 Å off the site, and one Hf atom has moved 2.0 Å away from the defect's site. With the atoms held, the captured electron's level lies near its band as the supercell's own run has that, which needn't be at the edge from which these energies count. So it may be mixed with that band's states, which would weaken the forces, and the relaxation energy, the phonons' energy, the Huang–Rhys factor, the barrier and any emission aren't settled. The electron is taken from its band's edge, though by this method it first traps itself in this crystal, by 0.37 eV, which would lower the zero-phonon line by as much. In our tests of an earlier version of this method in GaN, emission peaks were 0.15 to 0.9 eV too low, or 4 to 26% of its gap.", "At a charge of +6 the correction for the cell's size is 2.8 eV. It takes the charge as a point, and hasn't been tested here at so high a charge, so what rests on that state is less sure than usual.", "With the Fermi level at the valence-band top, the formation energy is −2.24 eV at a charge of +3. By these runs that charge is never stable.", "O₂ is taken as no richer than at 1000 K and 1 bar, and all else is at 0 K. No growth is in equilibrium with so unstable a crystal. ", "The size correction reaches 2.8 eV in the first supercell, so the energy at a charge of +6 and +5 is less sure. HSE06 often makes so wide a gap too narrow, by a few tenths of an eV or, in the widest, by over 2 eV, so levels may lie further from one edge or both than is given, and one just inside the true gap may be missed. The edges' error also passes into the formation energies of charged states, and of those with a shallow or localised carrier.", "The chemical potentials rest on energies at 0 K in r²SCAN, by our DFT code, of the elements, the host and any competing phases, each relaxed within its symmetry and searched for lower magnetic states in small cells. Those phases were picked from lists of known and predicted crystals by earlier calculations and learned potentials' estimates, so one may have been missed. Unmeasured cells that seem to be only the host with a little of the guest weren't counted.", "The formation energy depends only on the difference between the two chemical potentials, and other pairs may give the same."], "on HSE06": ["Our DFT code then relaxed the perfect cell and seven of the defect's structures in HSE06, on the same lattice. The perfect cell's atoms moved by up to 0.01 Å, which gained 0.09 eV, and the defect's structures were given the same moves beforehand. The valence-band top and the gap of 5.36 eV are HSE06's by our DFT code for the crystal's own cell, whose atoms were relaxed likewise, but on a k-mesh and with its symmetry kept. That widened the gap by 0.06 eV.", "At each structure's end our DFT code searched for a lower electronic state, with the net spin free. The atoms were held in that search, so it can miss a state that is lower only once they have moved. For the states that count it found none more than 0.03 eV lower.", "With r²SCAN, VASP also relaxed the states that are stable or nearly so in a larger supercell, of 144 atoms whose images lie 13.7 Å apart, and corrected them likewise. That changed their energies by −0.22 eV at +6, +0.11 eV at +5, +0.14 eV at +4, +0.23 eV at +3, −0.03 eV at +2, −0.07 eV at +1 and −0.01 eV at 0. HSE06 wasn't run in that cell, and its energies at those charges are given the same changes. A still larger cell might move a level by up to as much again, either way. Any other charge takes the change of the nearest one that was repeated.", "As the Fermi level rises through the gap, the defect's charge goes from +6 to +4, then 0. (+6/+4) lies 1.87 eV above the valence-band top and 3.49 eV below the conduction-band bottom. It takes more than one electron at once (negative U), and there the charge +5 lies 0.49 eV higher. (+4/0) lies 2.01 eV above the valence-band top and 3.35 eV below the conduction-band bottom. It takes more than one electron at once (negative U), and there the charge +3 lies 1.60 eV higher, +2 lies 0.60 eV higher and +1 lies 0.62 eV higher. No negative state was found to be stable in the gap.", "Counting from the valence-band top, the study from r²SCAN's energies, in HSE06's gap of 5.30 eV on r²SCAN's structure, has (+6/+4) at 1.73 eV; (+4/0) at 1.87 eV.", "At a charge of 0, it has 2 Hf at 2.44 Å, 2 Zr at 2.45 to 2.89 Å and 6 O at 2.81 to 2.94 Å, where O had 2 Hf at 2.10 Å, 1 Zr at 2.10 Å and 5 O at 2.67 to 2.97 Å, and lies 0.6 Å off the site. At a charge of +4, it has 2 O at 1.59 Å, where O had 2 Hf at 2.10 Å and 1 Zr at 2.10 Å (of which 2 Hf are now 2.65 to 3.55 Å away and 1 Zr is now 3.28 Å away), and lies 1.8 Å off the site, and one Hf atom has moved 1.8 Å away from the defect's site. At a charge of +6, it has 3 O at 1.50 to 1.61 Å, where O had 2 Hf at 2.10 Å and 1 Zr at 2.10 Å (of which 2 Hf are now 3.39 to 3.82 Å away and 1 Zr is now 3.10 Å away), and lies 1.8 Å off the site, and one Hf atom has moved 1.9 Å away from the defect's site.", "At a charge of +2 it can rearrange, but the best such structure that was found misses being stable by 0.60 eV where it comes nearest: it has 1 O at 1.68 Å, where O had 2 Hf at 2.10 Å and 1 Zr at 2.10 Å (of which 2 Hf are now 2.63 Å away and 1 Zr is now 2.51 Å away), and lies 1.0 Å off the site, and one O atom has moved 0.8 Å towards the defect's site.", "The defect's own relaxation in HSE06 gained 0.04 eV at +6, 0.04 eV at +5, 0.02 eV at +4, 0.03 eV at +3, 0.02 eV at +2, 0.01 eV at +1 and 0.01 eV at 0.", "The following capture's numbers are only for information, and aren't settled, since one of its two states isn't counted as stable. At a charge of +6 the defect can capture an electron from the conduction-band bottom, which frees 3.00 eV. Of that relaxation, 0.35 eV is the correction for the cell's size, mostly for the ions' polarisation beyond it. The motion and its forces are only those within the cell. By the forces that set off that motion, the phonons' mean energy is 36 meV, and so the Huang–Rhys factor is 77. That makes the band 0.74 eV wide at half its height in the cold, and 0.95 eV at 300 K. The two states' parabolas cross 0.01 eV up, which is the classical barrier to capture without light. Any error in HSE06's gap passes into these energies. This capture is at the level (+6/+5), 2.36 eV above the valence-band top and 3.00 eV below the conduction-band bottom. That isn't among the levels above, since the state at a charge of +5 misses being stable by 0.49 eV where it comes nearest.", "At a charge of +6 the correction for the cell's size is 1.7 eV. It takes the charge as a point, and hasn't been tested here at so high a charge, so what rests on that state is less sure than usual.", "HSE06 often makes so wide a gap too narrow, by a few tenths of an eV or, in the widest, by over 2 eV, so levels may lie further from one edge or both than is given, and one just inside the true gap may be missed."], "on DD-RSH-CAM": ["Our DFT code then relaxed the perfect cell and seven of the defect's structures in DD-RSH-CAM, on the same lattice. The perfect cell's atoms moved by up to 0.02 Å, which gained 0.13 eV, and the defect's structures were given the same moves beforehand. The valence-band top and the gap of 6.52 eV are DD-RSH-CAM's by our DFT code for the crystal's own cell, whose atoms were relaxed likewise, but on a k-mesh and with its symmetry kept. That widened the gap by 0.09 eV. DD-RSH-CAM's share of exact exchange falls from 100% at short range to 22% at long range, which is the inverse of the crystal's electronic permittivity, and is half way between at 0.3 Å. Where a band edge is made of d levels whose shell isn't full, DD-RSH-CAM's gap can be far too wide: by 1 to 3 eV in the monoxides from MnO to NiO (Liu et al., 2020, J. Phys.: Condens. Matter 32, 015502). In our tests it is 0.7 eV too wide in TiO₂, whose shell is empty, and in LiCoO₂, whose cobalt has no moment, it is 6.5 eV where HSE06 gives 4.2.", "At each structure's end our DFT code searched for a lower electronic state, with the net spin free. The atoms were held in that search, so it can miss a state that is lower only once they have moved. For the states that count it found none more than 0.03 eV lower.", "With r²SCAN, VASP also relaxed the states that are stable or nearly so in a larger supercell, of 144 atoms whose images lie 13.7 Å apart, and corrected them likewise. That changed their energies by −0.22 eV at +6, +0.11 eV at +5, +0.14 eV at +4, +0.23 eV at +3, −0.03 eV at +2, −0.07 eV at +1 and −0.01 eV at 0. DD-RSH-CAM wasn't run in that cell, and its energies at those charges are given the same changes. A still larger cell might move a level by up to as much again, either way. Any other charge takes the change of the nearest one that was repeated.", "As the Fermi level rises through the gap, the defect's charge goes from +6 to +4, then 0. (+6/+4) lies 2.69 eV above the valence-band top and 3.83 eV below the conduction-band bottom. It takes more than one electron at once (negative U), and there the charge +5 lies 0.59 eV higher. (+4/0) lies 2.78 eV above the valence-band top and 3.74 eV below the conduction-band bottom. It takes more than one electron at once (negative U), and there the charge +3 lies 1.70 eV higher, +2 lies 0.72 eV higher and +1 lies 0.68 eV higher. No negative state was found to be stable in the gap.", "Counting from the valence-band top, the study from r²SCAN's energies, in HSE06's gap of 5.3 eV, has (+6/+4) at 1.73 eV; (+4/0) at 1.87 eV. That puts (+6/+4) 3.57 eV and (+4/0) 3.43 eV below HSE06's conduction-band bottom.", "At a charge of 0, it has 2 Zr at 2.43 to 2.95 Å, 2 Hf at 2.45 Å and 6 O at 2.82 to 2.95 Å, where O had 2 Hf at 2.10 Å, 1 Zr at 2.10 Å and 5 O at 2.67 to 2.97 Å, and lies 0.6 Å off the site.", "At a charge of +2 it can rearrange, but the best such structure that was found misses being stable by 0.72 eV where it comes nearest: it has 1 O at 1.65 Å, where O had 2 Hf at 2.10 Å and 1 Zr at 2.10 Å (of which 2 Hf are now 2.64 Å away and 1 Zr is now 2.51 Å away), and lies 1.0 Å off the site, and one O atom has moved 0.9 Å towards the defect's site.", "The defect's own relaxation in DD-RSH-CAM gained 0.15 eV at +6, 0.13 eV at +5, 0.09 eV at +4, 0.09 eV at +3, 0.06 eV at +2, 0.01 eV at +1 and 0.03 eV at 0.", "At a charge of +6 the correction for the cell's size is 1.7 eV. It takes the charge as a point, and hasn't been tested here at so high a charge, so what rests on that state is less sure than usual."]}, "run_times": ["HSE06 single point, with a search for lower states, in our DFT code, 2 runs (72 atoms): 493 to 1,497 s each on 8 vCPUs (AMD EPYC, Intel Xeon).", "HSE06 relaxation, with a search for lower states, in our DFT code, 8 runs (72 atoms): 308 to 1,659 s each on 8 vCPUs (AMD EPYC, Intel Xeon).", "HSE06 band edges of the host in our DFT code (6 atoms): 9 s on 16 vCPUs (AMD EPYC).", "HSE06 relaxation of the host's own cell in our DFT code (6 atoms): 38 s on 8 vCPUs (Intel Xeon).", "HSE06 band edges of the host in our DFT code (6 atoms): 15 s on 8 vCPUs (AMD EPYC).", "DD-RSH-CAM single point, with a search for lower states, in our DFT code (72 atoms): 762 s on 8 vCPUs (AMD EPYC).", "DD-RSH-CAM relaxation, with a search for lower states, in our DFT code, 8 runs (72 atoms): 475 to 5,647 s each on 8 vCPUs (AMD EPYC, Intel Xeon).", "DD-RSH-CAM band edges of the host in our DFT code (6 atoms): 15 s on 16 vCPUs (AMD EPYC).", "DD-RSH-CAM relaxation of the host's own cell in our DFT code (6 atoms): 37 s on 8 vCPUs (AMD EPYC).", "DD-RSH-CAM band edges of the host in our DFT code (6 atoms): 45 s on 8 vCPUs (Intel Xeon).", "HSE06 single point of a reference in our DFT code, 2 runs (2 to 32 atoms): 10 to 114 s each on 8 vCPUs (AMD EPYC).", "r²SCAN single point, with a search for lower states, in our DFT code, 4 runs (72 atoms): 47 to 230 s each on 8 vCPUs (AMD EPYC, Intel Xeon).", "r²SCAN single point of a reference in our DFT code, 2 runs (2 to 32 atoms): 9 to 12 s each on 8 vCPUs (AMD EPYC).", "G₀W₀ of the host in our DFT code (6 atoms): 7 s on 16 vCPUs (AMD EPYC).", "G₀W₀ of a doped supercell in our DFT code, 4 runs (72 atoms): 69 to 109 s each on 16 vCPUs (AMD EPYC)."]}